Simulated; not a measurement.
{"formula": "TlScP2S6", "space_group": "Fdd2", "property": "refractive index and optical absorption", "method": {"name": "r²SCAN+rVV10 by independent particles, moved to HSE06's gap, without excitons, local fields, phonons or spin–orbit coupling", "program": "dft", "known_error": "In our tests on 54 crystals with direct gaps over 1.2 eV, it missed the refractive index measured below the gap by 3% on average, while Abbe numbers were about a quarter too high, and absorption near the edge was often only half the measured."}, "notes": ["Local fields, which are strong in a molecule or a molecular ion, would lower the index most along its bonds, and can halve the birefringence. If p, d or f levels of Tl form a band edge, spin–orbit coupling mixes them, which can brighten a weak or forbidden transition, though not one that parity forbids, and can shrink the spread between polarisations.", "The onsets share the error of HSE06's gap. In our tests on 150 semiconductors to which it gave 1 to 4 eV, HSE06 missed the measured gap by 0.3 eV on average, and was up to about 1 eV too narrow in ionic ones.", "Coordinates of k are in the reciprocal axes of the conventional cell.", "The remaining notes are on the crystal's structure and ground state.", "The gap in r²SCAN+rVV10 is typically 20 to 30% too narrow, by our tests."], "values": {"refractive_index_at_long_wavelengths": 2.26, "electronic_permittivity": 5.12, "refractive_index_at_589_nm": 2.39, "refractive_index_at_589_nm_by_polarisation": {"along a": 2.31, "along b": 2.37, "along c": 2.49}, "birefringence_at_long_wavelengths": 0.146, "birefringence_at_589_nm": 0.178, "abbe_number": 13, "onset_of_direct_absorption_at_1_per_μm_eV": 3.31, "onset_above_band_gap_eV": 0.03, "onset_of_direct_absorption_at_10_per_μm_eV": 3.53, "direct_absorption_at_589_nm_per_μm": 0, "efficiency_of_an_ideal_solar_cell_0.5_μm_thick_by_direct_absorption_percent": 2.2}, "structure": {"cell": {"a": 9.099, "b": 10.906, "c": 22.124}, "sites": [["Tl", "8a", 0, 0, 0], ["Sc", "8a", 0, 0, 0.3419], ["P", "16b", 0.1003, 0.4379, 0.6792], ["S", "16b", 0.0147, 0.2365, 0.3605], ["S", "16b", 0.032, 0.2634, 0.6659], ["S", "16b", 0.0523, 0.2145, 0.511]], "relaxed_in": "r²SCAN+rVV10", "starting_structure": "a guess, made by putting other elements into another crystal's structure, and relaxing or resizing it with learned potentials"}, "ground_state": {"method": "r²SCAN+rVV10", "program": "dft", "energy_above_hull_meV_per_atom": 2, "magnetic_order": "none"}, "notes_on_the_results": {"notes": ["Every transition is moved up by 0.68 eV, which makes the least direct gap 3.31 eV, as in HSE06. The band gap in HSE06 is 3.28 eV, and without phonons nothing is absorbed between the two.", "The transition across r²SCAN+rVV10's least direct gap, at a point near k = (0.44, 0.57, 0.01), is weak: its Kane energy 2|p|²/m is 0.46 eV, as a mean over polarisations (0.20 along a, 1.1 along b and 0.08 along c). The first transition at that point whose mean Kane energy is 1 eV or more lies 1.59 eV higher.", "Some polarisation reaches 1 per μm at 3.31 eV, and at 3.43 eV all of them do, a spread of 0.12 eV. By axis, it is first reached at 3.31 eV along a, 3.31 eV along b and 3.43 eV along c.", "Up to 10 eV, the mean ε₂, smoothed by 0.1 eV, has a peak of 7.1 at 5.6 eV."]}, "run_times": {"this_property": ["HSE06 single point with band energies (20 atoms, 25 k-points, bands at 8 k-points): 62 s on 32 vCPUs (Intel Xeon).", "r²SCAN+rVV10 single point with independent-particle optics (20 atoms, 32 k-points, 178 bands, k·p interpolation between the k-points): 2.5 min on 4 vCPUs (Intel Xeon).", "r²SCAN+rVV10 single point with independent-particle optics (20 atoms, 32 k-points, 1 k-point for the optics, 52 empty bands): 2.2 min on 4 vCPUs (Intel Xeon).", "Together these used 52 vCPU-minutes."]}}